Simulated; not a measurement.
{"formula": "InSb3(PO4)6", "space_group": "Pc", "property": "band gap", "method": {"name": "HSE06, without phonons or spin–orbit coupling, but for the values that name the coupling", "program": "dft", "known_error": "In our tests on crystals other than halides to which it gave 4 to 6 eV, HSE06 missed 14 measured band gaps by 0.4 eV on average, nearly always too narrow, and 28 edges of absorption by as much, either way."}, "notes": ["The change that spin–orbit coupling makes to the gap is from HSE06 made self-consistent with it.", "Coordinates of k are in the reciprocal axes of the conventional cell."], "values": {"band_gap_eV": 4.91, "gap_type": "direct", "valence_top_at": "Γ", "conduction_bottom_at": "Γ", "least_direct_gap_eV": 4.91, "band_gap_with_spin_orbit_eV": 4.91, "least_direct_gap_with_spin_orbit_eV": 4.91}, "structure": {"cell": {"a": 8.405, "b": 8.674, "c": 14.408, "beta": 124.67}, "sites": [["In", "2a", 0.0014, 0.2202, 0.002], ["Sb", "2a", 0.2385, 0.2186, 0.7387], ["Sb", "2a", 0.5085, 0.2818, 0.508], ["Sb", "2a", 0.7396, 0.2828, 0.2377], ["P", "2a", 0.1118, 0.1379, 0.4687], ["P", "2a", 0.3479, 0.3694, 0.9783], ["P", "2a", 0.4131, 0.1315, 0.2694], ["P", "2a", 0.6177, 0.3751, 0.7652], ["P", "2a", 0.8308, 0.0051, 0.6206], ["P", "2a", 0.9124, 0.4976, 0.6313], ["O", "2a", 0.0657, 0.0287, 0.9407], ["O", "2a", 0.1119, 0.4203, 0.6843], ["O", "2a", 0.2003, 0.1729, 0.5938], ["O", "2a", 0.2102, 0.3775, 0.0125], ["O", "2a", 0.2166, 0.1871, 0.1781], ["O", "2a", 0.2598, 0.1823, 0.4416], ["O", "2a", 0.2763, 0.2496, 0.8834], ["O", "2a", 0.3728, 0.4755, 0.434], ["O", "2a", 0.405, 0.0359, 0.8041], ["O", "2a", 0.4777, 0.3324, 0.7977], ["O", "2a", 0.5083, 0.2313, 0.377], ["O", "2a", 0.5086, 0.3511, 0.6367], ["O", "2a", 0.5538, 0.3164, 0.0754], ["O", "2a", 0.56, 0.1333, 0.236], ["O", "2a", 0.6383, 0.0869, 0.5834], ["O", "2a", 0.643, 0.4477, 0.2853], ["O", "2a", 0.7635, 0.3666, 0.5727], ["O", "2a", 0.8018, 0.2855, 0.8302], ["O", "2a", 0.8277, 0.054, 0.0224], ["O", "2a", 0.8609, 0.121, 0.2054], ["O", "2a", 0.8747, 0.3844, 0.0461], ["O", "2a", 0.909, 0.4365, 0.2308], ["O", "2a", 0.9352, 0.2474, 0.3994], ["O", "2a", 0.9997, 0.1179, 0.6959]], "relaxed_in": "r²SCAN", "starting_structure": "a calculated one from the Materials Project"}, "ground_state": {"method": "r²SCAN", "program": "dft", "energy_above_hull_meV_per_atom": 0, "band_gap_eV": 3.75, "band_gap_with_spin_orbit_eV": 3.76, "magnetic_order": "none"}, "notes_on_the_results": {"notes": ["The valence bands are as high at a point near k = (0.22, 0, −0.56), to within 0.01 eV."]}, "run_times": {"this_property": ["HSE06 single point with band energies, 2 runs (68 atoms): 28 s (4 k-points, bands at 1 k-point) and 69 s (8 k-points, bands at 5 k-points) on 32 vCPUs (AMD EPYC).", "HSE06+SOC single point with band energies (68 atoms, 4 k-points, bands at 1 k-point): 3.1 min on 32 vCPUs (AMD EPYC).", "Together these used 2.5 vCPU-hours."]}}